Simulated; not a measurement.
{"formula": "Er6Cu16Al7", "space_group": "Fm-3m", "property": "phonon-limited electrical resistivity", "method": {"name": "Harmonic phonons and their coupling to the electrons by linear response in r²SCAN, without spin–orbit coupling, and then the Boltzmann equation, whose result our own script scales to the converged plasma energy", "program": "our DFT code", "known_error": "In our tests it gave 0.35 to 1.6 times the measured resistivities of 37 compounds, and typically 0.85 times, but no crystal in those tests has 4f moments."}, "notes": ["The mesh of phonons stands for a supercell 12 Å wide. The electrons' smearing of 0.4 eV, with which the phonons were calculated, can hide a weak charge-density wave. For the sums over the Fermi surface, the phonons and their coupling were interpolated onto a much denser mesh.", "The wire is a square one along an edge of the cubic cell, whose walls scatter every electron diffusely. Wires in other directions may differ: in our two tests on cubic metals, they gave up to 7% more in NiAl, and about twice as much in ReO₃.", "The 4f moments of Er, which would scatter the carriers too, are left out.", "In our tests on 20 superconductors, λ in r²SCAN was typically 1.5 times the value inferred from experiment.", "The remaining notes are on the crystal's structure and ground state.", "Er is calculated as trivalent, with its 4f electrons held in the core, so their moment and levels are left out. Its PAW file is pslibrary's, regenerated with an added f projector that was set by agreement with VASP."], "caution": "Some of these results are doubtful; see the notes after them.", "structure": {"cell": {"a": 12.169}, "sites": [["Er", "24e", 0.2873, 0, 0], ["Cu", "32f", 0.122, 0.122, 0.122], ["Cu", "32f", 0.3267, 0.3267, 0.3267], ["Al", "4a", 0, 0, 0], ["Al", "24d", 0, 0.25, 0.25]], "relaxed_in": "r²SCAN", "starting_structure": "a calculated one from the Materials Project"}, "values": {"resistivity_300K_microohm_cm": 58, "resistivity_rise_300K_percent_per_K": 0.36, "resistivity_77K_microohm_cm": 9.8, "resistivity_of_8nm_wire_along_best_of_three_axes_300K_microohm_cm": 94, "current_weighted_mean_free_path_300K_nm": 5.6, "drude_lifetime_300K_fs": 15, "electronic_thermal_conductivity_by_wiedemann_franz_300K_W_per_m_K": 13, "plasma_energy_eV": 2.3, "root_mean_square_fermi_speed_1e6_m_per_s": 0.29, "states_of_both_spins_at_fermi_level_per_eV_per_atom": 0.39, "electron_phonon_coupling_lambda": 0.29, "transport_electron_phonon_coupling": 0.29, "phonon_energy_below_which_half_of_the_transport_coupling_lies_meV": 14, "phonon_energy_below_which_half_of_the_resistivity_at_77K_lies_meV": 11}, "ground_state": {"method": "r²SCAN", "program": "our DFT code", "energy_above_hull_meV_per_atom": 0, "magnetic_order_without_4f_moments": "none"}, "notes_on_the_results": {"notes": ["The density of states is averaged over much less than 0.1 eV, and a mean over that range differs from it.", "In μΩ cm, the resistivity is 1207 times the transport coupling, λ_tr, over the square of the plasma energy in eV, times 0.96 for how fully 300 K excites the phonons, and times 0.95 for the rest: the current favours the states that scatter least, and the bands change within kT of the Fermi level. The rise with temperature and the value at 77 K are by Ziman's formula, which at 77 K lay 10 to 80% above the full Boltzmann equation in our tests.", "The mean free path isn't scaled to the converged plasma energy, and its convergence with the mesh for the Fermi surface wasn't checked. With an eighth of the points on the mesh for the Fermi surface, the resistivity comes out 2% higher, and the wire's differs by under 1%. The full mesh's density of states is within 3% of the converged one. The phonons' own mesh wasn't refined. At q = (0.5, 0.5, 0.5) in the reciprocal axes of the cell that is given, where a distortion would double the primitive cell, the phonons are merely interpolated, so an instability there could be missed."]}, "run_times": {"this_property": ["Our DFT code, r²SCAN single point (29 atoms, 3×3×3 k-mesh): 14 s on 4 vCPUs (Intel Xeon).", "Our DFT code, r²SCAN single point (29 atoms, 6×6×6 k-mesh): 10 s on 16 vCPUs (Intel Xeon).", "Our DFT code, r²SCAN relaxation (29 atoms, 5×5×5 k-mesh, 3 steps): 27 s on 16 vCPUs (Intel Xeon).", "Our DFT code, r²SCAN DFPT electron–phonon coupling with its ground state, Boltzmann resistivity and Eliashberg equations (29 atoms, 108 k-points, 4-point q-mesh, 2,048-point fine k- and q-mesh): 14 h on 60 vCPUs (Intel Xeon).", "Together these used 814 vCPU-hours."]}}